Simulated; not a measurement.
{"formula": "NdMg", "space_group": "Pm-3m", "property": "plasma frequency and Fermi velocity", "method": {"name": "r²SCAN", "program": "Our DFT code and BoltzTraP2 26.3.1", "known_error": "In our tests on 28 metals, its plasma frequencies missed the measured ones by 13% in the median and were mostly too high, most of all in the magnets Fe and FeSn, at 1.7 and 2.6 times the measured."}, "notes": ["BoltzTraP2 interpolated the bands from 140 irreducible k-points. The sums over the Fermi surface are at 300 K, without spin–orbit coupling. The plasma frequency is Drude's, unscreened. All electrons are taken to have one mean free path λ, which isn't calculated. Correlations that make electrons heavier are left out.", "The remaining notes are on the crystal's structure and ground state.", "Nd is calculated as trivalent, with its 4f electrons held in the core, so their moment and levels are left out. Its PAW file is pslibrary's, regenerated with an added f projector that was set by agreement with VASP."], "caution": "The crystal's structure or ground state is in some doubt; see the notes after the results.", "values": {"plasma_frequency_eV": 3.44, "rms_fermi_velocity_1e5_m_per_s": 3.49, "resistivity_times_mean_free_path_1e-16_ohm_m2": 16.0}, "structure": {"cell": {"a": 3.894}, "sites": [["Nd", "1a", 0, 0, 0], ["Mg", "1b", 0.5, 0.5, 0.5]], "relaxed_in": "r²SCAN", "starting_structure": "a measured one from the Crystallography Open Database"}, "ground_state": {"method": "r²SCAN", "program": "our DFT code", "energy_above_hull_meV_per_atom": 0, "magnetic_order_without_4f_moments": "none"}, "notes_on_the_results": {"notes": ["On their own k-mesh, these sums have 1.10 states per eV and atom at the Fermi level.", "The remaining notes are on the crystal's structure and ground state.", "Learned potentials relaxed some other structures of this formula and put them higher, and DFT didn't calculate them, so one may still be lower."]}, "run_times": {"this_property": ["Our DFT code, r²SCAN single point with band energies, 3 runs (2 atoms, 686 k-points): from 5 s (bands at 60 k-points) to 8 s (bands at 320 k-points) on 4 vCPUs (AMD EPYC), summing to 18 s.", "BoltzTraP2, band interpolation and Boltzmann transport, 2 runs (2 atoms, 3 bands): 4 s (60 irreducible k-points) and 4 s (140 irreducible k-points) on 4 vCPUs (Intel Xeon).", "Together these used 1.7 vCPU-minutes."]}}